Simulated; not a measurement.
{"formula": "Hf3ZnN", "space_group": "C2/m", "property": "Bader charges", "method": {"name": "r²SCAN, with Bader's analysis of the density", "program": "our DFT code", "known_error": "In our tests on over 100 crystals, our DFT code's and VASP's mean charges of an element differed by 0.01 e in the median, and by about 0.3 e at most, in perchlorates, where our DFT code's match a calculation with all the electrons."}, "notes": ["Sites are numbered by element in the order of the structure's list, and are given only where an element's atoms differ by 0.05 e or more.", "A Bader charge is not an oxidation state: in a salt it's usually smaller, and in an alloy it also counts how the atoms share the space.", "Our own script averages the atoms' charges, and gives any maximum of the density on a bond between two like atoms of a non-metal or metalloid to those atoms.", "Electrons between the atoms, as in an electride, count as an atom's unless the density has a maximum there.", "The values leave out spin–orbit coupling."], "structure": {"cell": {"a": 10.244, "b": 4.526, "c": 7.696, "beta": 112.63}, "sites": [["Hf", "4i", 0.11, 0, 0.2057], ["Hf", "4i", 0.1495, 0, 0.6534], ["Hf", "4i", 0.3571, 0, 0.0688], ["Zn", "4i", 0.4047, 0, 0.5688], ["N", "4i", 0.1206, 0, 0.923]], "relaxed_in": "r²SCAN", "starting_structure": "a calculated one from the Alexandria database"}, "values": {"mean_charges_e": {"Hf": 1.07, "Zn": -1.22, "N": -2.0}, "charges_of_unlike_sites_e": {"Hf1": 1.25, "Hf2": 0.82, "Hf3": 1.15}, "mean_basin_volumes_Å3": {"Hf": 16.7, "Zn": 20.5, "N": 11.6}}, "ground_state": {"method": "r²SCAN", "program": "our DFT code", "energy_above_hull_meV_per_atom": 75, "magnetic_order": "none"}, "notes_on_the_results": {"notes": ["The remaining notes are on the crystal's structure and ground state.", "The crystal lies 75 meV per atom above another structure of this formula, one from the Materials Project in space group Cmcm."]}, "run_times": {"this_property": ["Our DFT code, r²SCAN single point with Bader charges (10 atoms, 576 k-points): 23 s on 16 vCPUs (AMD EPYC)."]}}